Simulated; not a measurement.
{"formula": "Hf2Pd", "space_group": "Fd-3m", "property": "core-level shift in X-ray photoemission", "of": {"line": "Pd 3d", "reference": "palladium, in space group 225"}, "method": {"name": "r²SCAN without spin–orbit coupling, with a core electron lifted to the Fermi level on one atom in a supercell of 24 atoms, and the valence electrons relaxed (ΔSCF). Our own script subtracts the reference crystal's result", "program": "VASP 6.6.1", "known_error": "In our tests on 43 lines of metals it missed the measured shifts by 0.3 eV on average, and Pd's and Pt's in intermetallics were about 0.6 too high."}, "notes": ["A positive shift is a higher binding energy than the reference's. The initial-state part is from the level's depth in the ground state, and the screening part is positive where the hole is screened less well than in the reference. Satellites, vibrations and surfaces are left out.", "The level's depth is from the crystal's own cell, and the screening part from two runs of the supercell with the same settings, with the hole and without. There the hole's atom is a species of its own, and the others may have softer PAW files.", "The reference was calculated at its measured structure.", "The remaining notes are on the crystal's structure and ground state.", "A real form can lie above another if it is made at high pressure or temperature. DFT can also misrank two forms, as r²SCAN puts rutile above anatase, and hcp Co above bcc."], "structure": {"origin_choice": 2, "cell": {"a": 12.411}, "sites": [["Hf", "16c", 0, 0, 0], ["Hf", "48f", 0.439, 0.125, 0.125], ["Pd", "32e", 0.2196, 0.2196, 0.2196]], "relaxed_in": "r²SCAN", "starting_structure": "a calculated one from the Materials Project"}, "values": {"binding_energy_from_the_fermi_level_eV": 337.22, "binding_energy_shift_eV": 2.14, "initial_state_part_eV": 1.63, "screening_part_eV": 0.51, "counted_from": "the Fermi level", "reference_counted_from": "the Fermi level"}, "ground_state": {"method": "r²SCAN", "program": "our DFT code", "energy_above_hull_meV_per_atom": 68, "magnetic_order": "none"}, "notes_on_the_results": {"notes": ["The remaining notes are on the crystal's structure and ground state.", "The crystal lies 68 meV per atom above another structure of this formula, a measured one (COD 1522586) in space group I4/mmm."]}, "run_times": {"this_property": ["VASP, r²SCAN ground state with its core levels, 2 runs: 15 s (1 atom, 24×24×24 k-mesh) and 17 min (24 atoms, 6×6×6 k-mesh) on 16 vCPUs (AMD EPYC).", "VASP, r²SCAN ΔSCF core-level binding energy from a ground state and a core-hole run, 2 runs (4×4×4 k-mesh): 4.9 min (27 atoms) and 8.6 min (24 atoms) on 16 vCPUs (AMD EPYC).", "Together these used 8.1 vCPU-hours.", "Its runs, timed or not, include those on its reference."]}}